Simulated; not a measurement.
{"subject": "A step of wet etching: the Si–H bond of SiH(SiH₃)₂–H, attacked in water by water, with 1 further water molecule", "context": "The cluster is a free molecule that stands for one site of silicon, with no lattice to hold it. The etchant is met in rinses and every aqueous bath. Clusters and etchants are crossed systematically, so this needn't be a workable etch, and one step's rate isn't a film's etch rate.", "cluster_smiles": "[SiH3][SiH:1]([SiH3])[H:2]", "etchant_smiles": "[OH2:3]", "numbered_atoms": "1 is the centre, 2 leaves it, and 3 or an atom like it attacks. Protons on N, O, S and halogens are free to move, so the names are of the starting forms.", "total_charge": 0, "method": {"search": "A learned potential (OrbMol-v2), with a correction for the solvent that we fitted to DFT, searched at random for the complexes, intermediates and saddles, with protons passing directly or by way of the other molecules. It kept only paths on which the named etchant breaks the named bond, though a water may bind the centre too, and which leave the cluster's other bonds whole. So an attack by another of the molecules, on another bond or on a capping group may be faster. Most of that search ran on a quicker network that we taught to copy the potential, which then refined the lowest. All structures are closed shells, so no path by way of radicals, or of the solid's own electrons and holes, was searched.", "structures_and_vibrations": "B3LYP-D4 in PySCF, in a C-PCM continuum of water with SMD's radii (but at least 2 Å for metals), then converged the lowest candidates, followed each saddle downhill to both its ends by relaxations in short steps, and gave the vibrations, by differences of its forces. Its basis is def2-SVP on H to F, and def2-TZVP on heavier atoms without the main groups' f functions, with diffuse functions on N, chalcogens and halogens. Every structure, vibration and energy here is from DFT or beyond. ", "energies": "Final energies are single points by PySCF, in the def2-TZVPD basis with density fitting, in SMD's continuum of water at 25 °C, with SMD18's radii for Br and I and at least 2 Å for each metal. Elements past Kr have def2's scalar-relativistic core potentials, and there is no other relativity, no spin–orbit coupling and no counterpoise correction. The second continuum is C-PCM, with 1.2 times the van der Waals radii (1.32 Å for H, and at least 2.4 Å for metals) and no surface tensions. The values in a vacuum are on the same structures. There most ions with two or more negative charges don't bind their last electrons, which only the basis holds in. CCSD(T) is a composite estimate of its basis limit in a vacuum, with ωB97M-V's solvation energy added: Hartree–Fock in quadruple zeta, MP2's correlation extrapolated from triple and quadruple zeta (both by PySCF), and Psi4's DLPNO-CCSD(T) less its local MP2 in triple zeta, with its normal cut-offs, but for a tight one on pairs and looser ones on triples. The bases are jun-cc-pV(n+d)Z for H, B to F and Al to Cl, cc-pwCVnZ for the d block, and aug-cc-pwCVnZ less its highest diffuse shell for the heavier p block, with core potentials from Cu on. The d block's outer cores and the heavier p block's d shells are correlated, and other cores are frozen. On 14 small reactions of ours, the local approximation was 0.014 eV (0.6% of their mean size) from canonical CCSD(T) on average, and at most 0.04 eV (3%), and bound every complex a little too weakly.", "charges_and_bond_orders": "Charges, Wiberg's bond orders (both in intrinsic atomic orbitals) and frontier levels are ωB97M-V's in SMD. Atoms are numbered by their lines in that point's own structure, and angles are in degrees.", "free_energies": "A free energy adds to each method's energy the zero-point and thermal terms of a rigid rotor and harmonic oscillator, with Grimme's free-rotor entropy for soft modes, at 1 mol/L. Each state is the lowest arrangement that was found for it, with no symmetry number or entropy of conformers, so values are for one bond. Changes of conformer and of hydrogen bonds, the moves of protons away from an intermediate's centre or within the reactants' and products' complexes, and a metal's uptake of water are all taken to be fast.", "barriers_and_rates": "The barrier is the largest rise in free energy along the path, from the separate reactants, their complex, or any intermediate that is reached before that rise's top. B3LYP-D4, with estimated thermal terms, judges which minima off the path are so reached. But where such a minimum seemed deep enough to raise the barrier, and its way in lay within about 30 kJ/mol of that top, ωB97M-V at 25 °C settles it for all methods. Every method's barrier is along the path that is lowest by ωB97M-V, which needn't be its own lowest. Rates are Eyring's, with no tunnelling or recrossing. The continuum is that of pure water at 25 °C at every temperature, which is a rough stand-in for a hot or concentrated bath, and its own entropy is counted in the energy. Bringing molecules together costs a gas's entropy here, so a barrier from the separate reactants probably grows too fast with temperature, by roughly 15 kJ/mol in 100 K, and these rates give no reliable activation energy."}, "known_errors": "These calculations missed their check against measurements, in every method. On 31 measured rates of molecules in water, ωB97M-V's barriers are 13 kJ/mol (17%) off on average, which is over a hundredfold in rate. It orders 49 of 53 clearly different pairs of molecules' rates rightly, but its differences are about as far off as the measured ones are large. Against 19 etch rates of Si, Ge and their compounds, each taken as one site's barrier, it's 27 kJ/mol (30%) off, and orders only 16 of 21 clear pairs rightly, so it doesn't predict selectivities. Its 22 activation energies are 30 kJ/mol (51%) too low on average. No molecule tested an oxidation, fluoride's attack on Si, or any bond of Si or Ge but Si–O, and nothing tested HfO₂, ZrO₂, a low-k film or any III–V compound but AlN. For Si–Si and Si–H bonds, ωB97M-V's barriers are 4 kJ/mol (5%) off on average against five etch rates of silicon, in baths with no oxidant. In our own tests, three new searches in place of the one, with an earlier and less thorough way of following them up, moved 102 barriers by 4 kJ/mol (6%) on average, 13 of them by over 10, and by at most 26. Converging and vibrating the structures again in a triple-zeta basis on every atom moved 21 smaller cases' barriers by 1.2 kJ/mol (1.4%) on average, and by at most 4. The forces leave out the grid's response. Adding it, on a finer grid, moved 34 structures' free energies by 0.3 kJ/mol on average (0.4% of a typical barrier), and by at most 3.", "separate_reactants": {"about": "The zero of every level is the cluster alone at 1 mol/L, and the etchant together with its waters at 27.7 mol/L, which is pure water's 55.3 shared among such clusters, each in the continuum.", "cluster": {"centre": "Si2", "centre's_charge": 0.2, "centre's_neighbours": [{"atoms": "Si2–H7", "group": "H, which leaves", "length_ang": 1.489, "bond_order": 0.96, "charge": -0.11}, {"atoms": "Si2–Si1", "group": "SiH₃", "length_ang": 2.347, "bond_order": 1.01, "charge": 0.4, "angle_from_the_leaving_atom": 110}, {"atoms": "Si2–Si3", "group": "SiH₃", "length_ang": 2.348, "bond_order": 1.01, "charge": 0.4, "angle_from_the_leaving_atom": 110}, {"atoms": "Si2–H8", "group": "H", "length_ang": 1.489, "bond_order": 0.96, "charge": -0.11, "angle_from_the_leaving_atom": 108}], "highest_filled_eV": -9.796, "lowest_empty_eV": 1.121}, "etchant_with_its_waters": {"molecules": "2 H₂O", "highest_filled_eV": -11.431}}, "mechanism": "direct: no adduct of the new group was found to lie on the path", "lowest_path_found": [{"point": "the reactants' complex", "molecules": "Si₃H₈ + 2 H₂O", "free_energy_at_25_C_kJ_per_mol": {"ωB97M-V": 20.1, "PBE0-D3(BJ)": 18.5, "r²SCAN-D4": 19.4, "LC-ωPBE-D3(BJ)": 19.1, "CCSD(T)": 21.8, "ωB97M-V in C-PCM": 26.2}, "energy_without_thermal_terms_by_ωB97M-V_kJ_per_mol": -14.3, "centre": "Si2", "centre's_charge": 0.19, "centre's_neighbours": [{"atoms": "Si2–H4", "group": "H, which leaves", "length_ang": 1.489, "bond_order": 0.96, "charge": -0.11}, {"atoms": "Si2–Si1", "group": "SiH₃", "length_ang": 2.348, "bond_order": 1.01, "charge": 0.4, "angle_from_the_leaving_atom": 110}, {"atoms": "Si2–Si3", "group": "SiH₃", "length_ang": 2.347, "bond_order": 1.01, "charge": 0.4, "angle_from_the_leaving_atom": 110}, {"atoms": "Si2–H10", "group": "H", "length_ang": 1.489, "bond_order": 0.96, "charge": -0.11, "angle_from_the_leaving_atom": 108}]}, {"point": "saddle 1", "what": "Between the two ends of its descents, Si2–O5 forms, Si2–H4 breaks, H14 moves from O5 to O6 and H16 moves from O6 to H4.", "unstable_mode_per_cm": "591i", "that_mode_mostly_changes": ["H4–H16", "Si2–H4"], "free_energy_at_25_C_kJ_per_mol": {"ωB97M-V": 164.4, "PBE0-D3(BJ)": 152.5, "r²SCAN-D4": 143.3, "LC-ωPBE-D3(BJ)": 167.8, "CCSD(T)": 176.9, "ωB97M-V in C-PCM": 166.7}, "energy_without_thermal_terms_by_ωB97M-V_kJ_per_mol": 126.5, "centre": "Si2", "centre's_charge": 0.56, "centre's_neighbours": [{"atoms": "Si2–H4", "group": "H, which leaves", "length_ang": 1.718, "bond_order": 0.45, "charge": -0.32}, {"atoms": "Si2–Si1", "group": "SiH₃", "length_ang": 2.351, "bond_order": 0.95, "charge": 0.34, "angle_from_the_leaving_atom": 85}, {"atoms": "Si2–Si3", "group": "SiH₃", "length_ang": 2.351, "bond_order": 0.95, "charge": 0.34, "angle_from_the_leaving_atom": 85}, {"atoms": "Si2–O5", "group": "OH", "length_ang": 1.753, "bond_order": 0.59, "charge": -0.85, "hydrogen_bonds_accepted": 1, "angle_from_the_leaving_atom": 83}, {"atoms": "Si2–H10", "group": "H", "length_ang": 1.54, "bond_order": 0.76, "charge": -0.26, "angle_from_the_leaving_atom": 172}], "other_changing_bonds": [{"atoms": "H4–H16", "length_ang": 1.244, "bond_order": 0.2}, {"atoms": "O5–H14", "length_ang": 1.505, "bond_order": 0.2}, {"atoms": "O6–H14", "length_ang": 1.042, "bond_order": 0.62}, {"atoms": "O6–H16", "length_ang": 1.077, "bond_order": 0.59}]}, {"point": "the products' complex", "molecules": "Si₃H₈O + H₂ + H₂O", "free_energy_at_25_C_kJ_per_mol": {"ωB97M-V": -23.3, "PBE0-D3(BJ)": -19.4, "r²SCAN-D4": -28.0, "LC-ωPBE-D3(BJ)": -19.7, "CCSD(T)": -20.9, "ωB97M-V in C-PCM": -26.0}, "energy_without_thermal_terms_by_ωB97M-V_kJ_per_mol": -42.2, "centre": "Si2", "centre's_charge": 0.7, "centre's_neighbours": [{"atoms": "Si2–H4", "group": "H₂, which leaves", "length_ang": 4.953, "bond_order": 0, "charge": 0.01}, {"atoms": "Si2–Si1", "group": "SiH₃", "length_ang": 2.356, "bond_order": 0.96, "charge": 0.34}, {"atoms": "Si2–Si3", "group": "SiH₃", "length_ang": 2.356, "bond_order": 0.95, "charge": 0.34}, {"atoms": "Si2–O6", "group": "OH", "length_ang": 1.664, "bond_order": 0.76, "charge": -0.93, "hydrogen_bonds_accepted": 0}, {"atoms": "Si2–H10", "group": "H", "length_ang": 1.488, "bond_order": 0.93, "charge": -0.14}]}], "barrier": {"at_25_C_kJ_per_mol": {"ωB97M-V": 164.4, "PBE0-D3(BJ)": 152.5, "r²SCAN-D4": 143.3, "LC-ωPBE-D3(BJ)": 167.8, "CCSD(T)": 176.9, "ωB97M-V in C-PCM": 166.7}, "range_over_the_methods_kJ_per_mol": 33.6, "that_range_as_percent_of_ωB97M-V's_barrier": 20, "by_ωB97M-V_it_runs": "from the separate reactants to saddle 1", "its_parts_by_ωB97M-V_kJ_per_mol": {"energy_in_a_vacuum": 134.3, "the_continuum": -7.8, "zero_point_energy": -1.7, "thermal_enthalpy": -5.2, "minus_T_times_entropy": 44.8}, "the_same_rise_by_the_structures'_B3LYP-D4_kJ_per_mol": 176.2}, "rates": [{"celsius": 25, "barrier_by_ωB97M-V_kJ_per_mol": 164.4, "log10_of_the_rate_per_second_in_pure_water": {"ωB97M-V": -16.0, "PBE0-D3(BJ)": -13.9, "r²SCAN-D4": -12.3, "LC-ωPBE-D3(BJ)": -16.6, "CCSD(T)": -18.2, "ωB97M-V in C-PCM": -16.4}}, {"celsius": 80, "barrier_by_ωB97M-V_kJ_per_mol": 172.8, "log10_of_the_rate_per_second_in_pure_water": {"ωB97M-V": -12.7, "PBE0-D3(BJ)": -10.9, "r²SCAN-D4": -9.6, "LC-ωPBE-D3(BJ)": -13.2, "CCSD(T)": -14.5, "ωB97M-V in C-PCM": -13.0}}, {"celsius": 160, "barrier_by_ωB97M-V_kJ_per_mol": 185.0, "log10_of_the_rate_per_second_in_pure_water": {"ωB97M-V": -9.4, "PBE0-D3(BJ)": -7.9, "r²SCAN-D4": -6.8, "LC-ωPBE-D3(BJ)": -9.8, "CCSD(T)": -10.9, "ωB97M-V in C-PCM": -9.6}}], "net_reaction": {"about": "That bond's reaction with the neutral reagent, between separate molecules in the continuum with no explicit water, each at 1 mol/L but for water, which is pure. Against eight measured equilibria, ωB97M-V's net reactions are 28 kJ/mol (109%) too favourable for the four in which HF replaces a borate's OH, and 6 (47%) off on average for the rest.", "smiles": "O + [SiH3][SiH2][SiH3] >> O[SiH]([SiH3])[SiH3] + [H][H]", "free_energy_at_25_C_kJ_per_mol": {"ωB97M-V": -41.3, "PBE0-D3(BJ)": -34.7, "r²SCAN-D4": -45.9, "LC-ωPBE-D3(BJ)": -37.4, "CCSD(T)": -39.3, "ωB97M-V in C-PCM": -48.6}, "energy_without_thermal_terms_by_ωB97M-V_kJ_per_mol": -28.4}, "starts_in_the_search": 12300, "series": ["Si–H, with H or SiH₃ on the centre, in which what changes is the number of SiH₃ groups on the centre", "MH–H with two M′H₃ groups, in which what changes is the elements M and M′", "SiH(SiH₃)₂–H with each etchant"], "structures_ang": {"the separate cluster": ["Si 0.111 -1.782 0.814", "Si -0.860 0.305 0.353", "Si 0.521 1.559 -1.073", "H 0.327 -2.533 -0.451", "H 1.427 -1.596 1.481", "H -0.759 -2.597 1.703", "H -2.189 0.105 -0.289", "H -1.071 1.049 1.626", "H -0.070 2.893 -1.359", "H 0.709 0.839 -2.360", "H 1.854 1.757 -0.445"], "the reactants' complex": ["Si 0.683 -1.745 -0.867", "Si -0.494 0.221 -1.382", "Si 0.880 2.104 -1.108", "H -1.692 0.344 -0.508", "O 0.034 0.329 2.533", "O -1.940 -1.567 1.971", "H 1.296 -1.645 0.483", "H -0.208 -2.935 -0.900", "H 1.772 -1.945 -1.860", "H -0.962 0.154 -2.794", "H 2.087 1.985 -1.968", "H 0.161 3.353 -1.476", "H 1.321 2.214 0.308", "H -0.166 1.213 2.187", "H -1.254 -0.880 2.133", "H 0.862 0.082 2.091", "H -2.379 -1.280 1.157"], "saddle 1": ["Si 1.773 1.359 0.583", "Si -0.014 -0.166 0.673", "Si 0.755 -2.298 0.049", "H -0.139 0.110 -1.018", "O -1.699 0.315 0.647", "O -2.166 0.848 -1.692", "H 2.606 1.129 -0.633", "H 1.269 2.763 0.487", "H 2.685 1.323 1.766", "H -0.103 -0.366 2.198", "H 1.680 -2.207 -1.119", "H -0.381 -3.168 -0.383", "H 1.466 -3.047 1.129", "H -2.297 0.754 -0.663", "H -2.130 0.323 1.517", "H -1.139 0.532 -1.625", "H -2.166 1.798 -1.916"], "the products' complex": ["Si 1.217 -1.526 -0.959", "Si -0.302 -1.301 0.828", "Si 0.497 0.317 2.343", "H 0.247 3.165 -1.243", "O -1.859 0.935 -1.682", "O -1.830 -0.933 0.281", "H 0.736 -2.517 -1.961", "H 2.541 -1.976 -0.448", "H 1.405 -0.223 -1.651", "H -0.421 -2.602 1.540", "H 1.840 -0.076 2.851", "H -0.418 0.473 3.507", "H 0.622 1.640 1.674", "H -1.590 0.531 -2.523", "H -1.885 -0.239 -0.426", "H -1.173 1.600 -1.503", "H 0.372 2.732 -0.627"]}, "run_times": ["search by a learned potential (OrbMol-v2) plus a model of solvation, 3 runs (11 to 17 atoms): 17 to 1,361 s each on 16 vCPUs (AMD EPYC, Intel Xeon).", "convergence of saddles, with the descents to their ends, by B3LYP-D4 in C-PCM water, in PySCF (17 atoms): 531 s on 4 vCPUs (Intel Xeon).", "relaxation of the lowest candidates by B3LYP-D4 in C-PCM water, in PySCF, 7 runs (2 to 17 atoms): 12 to 211 s each on 4 vCPUs (AMD EPYC).", "vibrations by B3LYP-D4 in C-PCM water, in PySCF, 3 runs (17 atoms): 102 to 177 s each on 16 vCPUs (AMD EPYC, Intel Xeon).", "vibrations by B3LYP-D4 in C-PCM water, in PySCF, 5 runs (2 to 12 atoms): 4 to 205 s each on 4 vCPUs (AMD EPYC).", "search by a learned potential (OrbMol-v2) plus a model of solvation, 3 runs (2 to 6 atoms): 10 to 25 s each on 4 vCPUs (AMD EPYC).", "def2-TZVPD single points in PySCF, in four functionals in SMD water, and in ωB97M-V also in C-PCM and a vacuum, 8 runs (2 to 17 atoms): 5 to 190 s each on 4 vCPUs (AMD EPYC)."]}